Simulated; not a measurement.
{"formula": "YPt2O4", "space_group": "I4_1/a", "property": "band gap", "method": {"name": "HSE06, without phonons or spin–orbit coupling, but for the values that name the coupling", "program": "dft", "known_error": "In our tests HSE06 closed several narrow gaps, of up to 0.3 eV, and an optical one of 0.75 eV. A zero can also be false where the real crystal has a lower symmetry."}, "notes": ["The calculation keeps the crystal's symmetry, so it could miss a gap that needs orbitals or charges to order, or atoms to pair."], "structure": {"origin_choice": 2, "cell": {"a": 5.781, "c": 10.075}, "sites": [["Y", "4a", 0, 0.25, 0.125], ["Pt", "8d", 0, 0, 0.5], ["O", "16f", 0.1603, 0.0602, 0.3243]], "relaxed_in": "r²SCAN", "starting_structure": "a guess, made by putting other elements into another crystal's structure, and relaxing or resizing it with learned potentials"}, "values": {"band_gap_eV": 0.0, "band_gap_with_spin_orbit_eV": 0.0}, "ground_state": {"method": "r²SCAN", "program": "dft", "energy_above_hull_meV_per_atom": 18, "band_gap_eV": 0.0, "band_gap_with_spin_orbit_eV": 0.0, "magnetic_order": "none"}, "notes_on_the_results": {"notes": ["When HSE06 is made self-consistent with spin–orbit coupling, there is still no gap.", "The remaining notes are on the crystal's structure and ground state.", "Spin–orbit coupling takes the ground state's density of states at the Fermi level from 0.28 to 0.22 per eV per atom."]}, "run_times": {"this_property": ["HSE06 single point with band energies (14 atoms, 5×5×5 k-mesh, bands at 7 k-points): 29 s on 16 vCPUs (AMD EPYC).", "HSE06 single point (14 atoms, 5×5×5 k-mesh): 22 s on 16 vCPUs (AMD EPYC).", "r²SCAN+SOC single point with band energies (14 atoms, 6×6×6 k-mesh, with a search for the band edges over many further k-points): 18 s on 16 vCPUs (AMD EPYC).", "HSE06+SOC single point with band energies (14 atoms, 5×5×5 k-mesh, bands at 2 k-points): 2.6 min on 32 vCPUs (AMD EPYC).", "Together these used 1.7 vCPU-hours."]}}